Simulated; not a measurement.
{"series": "Core levels after adsorption of the hydrides of C, N, O and F on hydroxylated wurtzite ZnO(0001), with 5.6 bridging OH per nm²", "what_changes": "the element", "about": "These values are gathered from the members' own records, and the series may have further members that aren't given here. A pair of members is compared in the methods that have both. The methods disagree on it if two put it in opposite orders, each by more than any stated margin, and it's otherwise too close to tell if one is within that margin. Signs are counted likewise. A percentage is null where the mean size is within the margin. Agreement between methods doesn't show that they're right.", "quantities": [{"quantity": "shift of the named atom's line from the free molecule's, in eV", "methods_and_checks": ["Plane-wave PAW DFT in VASP 6.6.1, as the difference of total energies with and without a core hole, corrected on a surface for the hole's periodic images. Each functional takes the same structure, which r²SCAN+rVV10 in our DFT code relaxed, mostly from a learned potential's proposal. Each element's binding energies are tied to one measured line, so the functionals' agreement on their size shows little, and it's their changes between members that test them. The runs have a frozen core, and on our test molecules r²SCAN's 2p shifts of Al, Si, P and S were on average 6 to 7% larger than all-electron PySCF's, by up to 0.6 eV, and some metals' were off by as large a share or more. A small shift whose initial- and final-state parts nearly cancel can be off by a larger one. A member with unlike atoms of an element gives the sort that its note names. Unless the quantity names an element, that atom can be of another element from one member to the next, as the one that binds comes first. Outside metals each face has its own zero, its vacuum level, so a change of binding energy between faces includes that of their potentials, and spectra wouldn't show it as it stands. Members can differ in their site and coverage, and their own records have the known errors."], "members": [{"member": "NH3", "note": "1s of N in NH3, bonded to 3 H, and to Zn of the surface; counted from free NH3's N bonded to 3 H; its own record has a doubt", "r²SCAN": -2.83, "HSE06": -2.8, "PBEsol": -2.85}, {"member": "H2O", "note": "1s of O in H2O, bonded to 2 H, and to Zn of the surface; counted from free H2O's O bonded to 2 H; its own record has a doubt", "r²SCAN": -4.5, "HSE06": -4.52, "PBEsol": -4.52}], "agreement": {"margin": 0.1, "all methods": {"on_each_member's_sign": {"agree": 2, "disagree": 0}, "on_each_pair's_order": {"agree": 1, "disagree": 0}}, "HSE06 against r²SCAN": {"on_each_member's_sign": {"agree": 2, "disagree": 0}, "on_each_pair's_order": {"agree": 1, "disagree": 0}, "mean_difference": 0.005, "mean_absolute_difference_as_percent_of_the_mean_size": 0.7, "mean_absolute_difference_in_changes_between_members_as_percent_of_their_mean_size": 3.0}, "PBEsol against r²SCAN": {"on_each_member's_sign": {"agree": 2, "disagree": 0}, "on_each_pair's_order": {"agree": 1, "disagree": 0}, "mean_difference": -0.02, "mean_absolute_difference_as_percent_of_the_mean_size": 0.5, "mean_absolute_difference_in_changes_between_members_as_percent_of_their_mean_size": 0.0}}}, {"quantity": "shift from the substrate's own line, of a surface atom that the species has changed, in eV", "methods_and_checks": ["Plane-wave PAW DFT in VASP 6.6.1, as the difference of total energies with and without a core hole, corrected on a surface for the hole's periodic images. Each functional takes the same structure, which r²SCAN+rVV10 in our DFT code relaxed, mostly from a learned potential's proposal. Each element's binding energies are tied to one measured line, so the functionals' agreement on their size shows little, and it's their changes between members that test them. The runs have a frozen core, and on our test molecules r²SCAN's 2p shifts of Al, Si, P and S were on average 6 to 7% larger than all-electron PySCF's, by up to 0.6 eV, and some metals' were off by as large a share or more. A small shift whose initial- and final-state parts nearly cancel can be off by a larger one. A member with unlike atoms of an element gives the sort that its note names. Unless the quantity names an element, that atom can be of another element from one member to the next, as the one that binds comes first. Outside metals each face has its own zero, its vacuum level, so a change of binding energy between faces includes that of their potentials, and spectra wouldn't show it as it stands. Members can differ in their site and coverage, and their own records have the known errors."], "members": [{"member": "NH3", "note": "2p3/2 of surface Zn bonded to 3 O, and to N of the species; its own record has a doubt. Its polar slab has a field that, by a PBEsol test of one ending, lowers the top's lines against the substrate's own by roughly 0.2 eV, which can be most of a shift.", "r²SCAN": 0.43, "HSE06": 0.5, "PBEsol": 0.39}, {"member": "H2O", "note": "2p3/2 of surface Zn bonded to 3 O, and to O of the species; its own record has a doubt. Its polar slab has a field that, by a PBEsol test of one ending, lowers the top's lines against the substrate's own by roughly 0.2 eV, which can be most of a shift.", "r²SCAN": 0.37, "HSE06": 0.44, "PBEsol": 0.31}], "agreement": {"margin": 0.1, "all methods": {"on_each_member's_sign": {"agree": 2, "disagree": 0}, "on_each_pair's_order": {"agree": 0, "disagree": 0, "too_close_to_tell": 1}}, "HSE06 against r²SCAN": {"on_each_member's_sign": {"agree": 2, "disagree": 0}, "on_each_pair's_order": {"agree": 0, "disagree": 0, "too_close_to_tell": 1}, "mean_difference": 0.07, "mean_absolute_difference_as_percent_of_the_mean_size": 17.5, "mean_absolute_difference_in_changes_between_members_as_percent_of_their_mean_size": null}, "PBEsol against r²SCAN": {"on_each_member's_sign": {"agree": 2, "disagree": 0}, "on_each_pair's_order": {"agree": 0, "disagree": 0, "too_close_to_tell": 1}, "mean_difference": -0.05, "mean_absolute_difference_as_percent_of_the_mean_size": 12.5, "mean_absolute_difference_in_changes_between_members_as_percent_of_their_mean_size": null}}}]}